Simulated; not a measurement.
{"formula": "Ca5Mg4Rh4", "space_group": "I4/m", "property": "surface energy and work function", "of": {"face": "(1 0 0)", "terminations": ["Ca, with Rh at 0.62 Å beneath it as cut", "Rh, with Mg at 0.32 Å beneath it as cut"]}, "method": {"name": "r²SCAN on a slab", "program": "dft", "known_error": "In our r²SCAN tests, work functions were 0.2 eV too low on average and up to 0.7 (37 faces of 16 crystals), and five elements' mean surface energies within 21% of measurement; compounds' are untested."}, "notes": ["The surface stress is rough: in our test on one face of a metal, it went from 0.8 to 1.9 N/m with the mesh and the thickness.", "The cut breaks 12.1 Ca–Rh (3.02 to 3.08 Å), 12.1 Mg–Mg (3.10 to 3.20 Å), 8.1 Ca–Ca (3.56 Å), 4.0 Ca–Mg (3.27 Å) and 4.0 Mg–Rh (2.73 Å) bonds per nm², for the two new faces together.", "The slab's two sides differ, so its energy and stress are their means, and any pair of numbers is in the order of the terminations.", "The slab is bare and stoichiometric. A learned potential (PET-OMat) chose its cut and starting positions, from which r²SCAN relaxed it, with its middle held. A reconstruction may have been missed, and no other thickness was tried."], "values": {"mean_surface_energy_J_per_m2": 0.92, "work_function_eV": [2.87, 3.5], "mean_tensile_surface_stress_averaged_over_directions_N_per_m": 0.6, "outer_atoms_move_out_from_slab_middle_A": [{"Ca": 0.11}, {"Rh": -0.4}]}, "structure": {"cell": {"a": 11.67, "c": 4.235}, "sites": [["Ca", "2a", 0, 0, 0], ["Ca", "8h", 0.2931, 0.3676, 0], ["Mg", "8h", 0.1109, 0.5806, 0], ["Rh", "8h", 0.0533, 0.2533, 0]], "relaxed_in": "r²SCAN", "starting_structure": "a calculated one from the Alexandria database", "slab": {"atoms": 26, "thickness_A": 11.7, "surface_cell": {"a": 4.24, "b": 11.67, "gamma": 90.0}}}, "ground_state": {"method": "r²SCAN", "program": "dft", "energy_above_hull_meV_per_atom": 39, "magnetic_order": "none"}, "notes_on_the_results": {"notes": ["Another cut of this face gives 0.91 J/m²."]}, "run_times": {"this_property": ["The learned potential PET-OMat, first guess at the structure, which DFT may not use (13 atoms): 10 s on 4 vCPUs (Intel Xeon).", "The learned potential PET-OMat, screening and relaxations of candidate slabs, 3 runs (at most 112 atoms): from 34 s (1 face) to 4.7 min (14 faces) on 16 vCPUs, summing to 6.2 min.", "r²SCAN relaxation in a fixed cell, 5 runs (cell with vacuum): from 79 s (26 atoms, 36 k-points, 4 steps) to 2.5 min (52 atoms, 18 k-points, 5 steps) on 16 vCPUs (Intel Xeon), summing to 8.8 min.", "r²SCAN single point, 10 runs: from 65 s (13 atoms, 728 k-points) to 3.3 min (26 atoms, 416 k-points) on 16 vCPUs (Intel Xeon), summing to 18 min.", "Together these used 8.8 vCPU-hours.", "These runs were for 5 cuts of its faces together."]}}